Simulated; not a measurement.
{"formula": "Zr2Ga", "space_group": "I4/mcm", "property": "Bader charges", "method": {"name": "r²SCAN, with Bader's analysis of the density", "program": "our DFT code", "known_error": "In our tests on over 100 crystals, our DFT code's and VASP's mean charges of an element differed by 0.01 e in the median, and by about 0.3 e at most, in perchlorates, where our DFT code's match a calculation with all the electrons."}, "notes": ["A Bader charge is not an oxidation state: in a salt it's usually smaller, and in an alloy it also counts how the atoms share the space.", "Our own script averages the atoms' charges, and gives any maximum of the density on a bond between two like atoms of a non-metal or metalloid to those atoms.", "Electrons between the atoms, as in an electride, count as an atom's unless the density has a maximum there."], "caution": "The crystal's structure or ground state is in some doubt; see the notes after the results.", "values": {"mean_charges_e": {"Zr": 0.78, "Ga": -1.55}, "mean_basin_volumes_Å3": {"Zr": 19.3, "Ga": 22.4}}, "structure": {"cell": {"a": 6.689, "c": 5.457}, "sites": [["Zr", "8h", 0.154, 0.654, 0], ["Ga", "4a", 0, 0, 0.25]], "relaxed_in": "r²SCAN", "starting_structure": "a measured one from the Crystallography Open Database"}, "ground_state": {"method": "r²SCAN", "program": "our DFT code", "energy_above_hull_meV_per_atom": 0, "magnetic_order": "none"}, "notes_on_the_results": {"notes": ["The remaining notes are on the crystal's structure and ground state.", "Learned potentials relaxed some other structures of this formula and put them higher, and DFT didn't calculate them, so one may still be lower."]}, "run_times": {"this_property": ["Our DFT code, r²SCAN single point with Bader charges (6 atoms, 9×9×9 k-mesh): 17 s on 4 vCPUs (Intel Xeon)."]}}